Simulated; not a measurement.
{"defect": "a dangling bond on N, backed by two Si", "passivant": "H", "place": "0.2 Å into the Si₀.₇₅Ge₀.₂₅ from interface 2, strained Si₀.₇₅Ge₀.₂₅(110) under nitrided SiO₂", "stack": "nitrided SiO₂ on strained Si₀.₇₅Ge₀.₂₅(110)", "series": ["one dangling bond's passivants (at H131, a dangling bond on N, backed by two Si) in a stack of nitrided SiO₂ on strained Si₀.₇₅Ge₀.₂₅(110), by the passivant", "H on the dangling bonds in a stack of nitrided SiO₂ on strained Si₀.₇₅Ge₀.₂₅(110)", "H, at the dangling bond that H131 leaves in a stack of nitrided SiO₂ on Si(110), and in stacks of the same bonding, by the channel's share of Ge"], "model": "The clean cell has 235 atoms and is 10.9 × 11.5 Å in the plane. It repeats 19 Å of Si₀.₇₅Ge₀.₂₅ and 13 Å of amorphous SiO₂, with no vacuum. In the plane the Si₀.₇₅Ge₀.₂₅ has r²SCAN's lattice constant of Si (a = 5.444 Å). The alloy has its share of Ge in each plane, at random, but its atoms that bond to the film's anions are all Si, and so are those that bear H. Its band edges are those of a 16-atom cell, which in r²SCAN lay within 0.06 eV (about 10% of the gap) of the mean of six random 64-atom ones. The film is one small, fully bonded network of about 2.3 g/cm³, which stands in for the glass. It has five N atoms near interface 1 and three near interface 2, but its band edges and permittivity are taken as the pure oxide's. The channel's atoms with one, two and three bonds to O or N number 11, 0 and 0 at interface 1, and 10, 0 and 1 at interface 2. The cell has the bonds of a model of nitrided SiO₂ on Si(110). That is one of 48 networks that were annealed by switching bonds under a model of springs, with four H atoms on chosen sorts of site. The learned potential PET-MAD relaxed the lowest, and r²SCAN chose among eight for a low energy, a clean gap, a small field in the channel and a usual density. The cell was aged until 47 anneals and pushes with PET-MAD proposed nothing that r²SCAN put 0.01 eV lower. r²SCAN then relaxed its atoms and its period. A real interface has many local structures, and this is only one.", "method": "Plane-wave PAW DFT in our DFT code, with waves that fade out about a cutoff of 510 eV and end at 561, the one k-point (¼, ¼, ¼) and 0.01 eV of Gaussian smearing. The meta-GGA r²SCAN and the screened hybrid HSE06 each relaxed all the atoms, at a fixed lattice. The learned potential PET-MAD, which knows no charge, relaxed 21 starts of the bare defect and 14 with the passivant, and proposed their forms. Rough neutral single points, and then the relaxed states' orbitals, suggested which charges could be stable with the Fermi level between about -1.6 and 2.5 eV on HSE06's scale below. No charge past ±4 was tried, nor past ±2 in a cell that differs from the clean one only by an O atom or an added H. r²SCAN relaxed the likeliest forms, and any that were built by rule, with the charge +4, +1, 0 or −1 when bare and +2, +1 or 0 with the passivant. In each charge that the passivated one held, it also relaxed any new form among the lowest two that another learned potential found from those forms and 32 or more distortions. HSE06 relaxed the lowest of them, and further starts. Each charge's lowest state was then solved again with a free spin and a search for lower electronic states. A charge counts only if it stays at the defect, and its periodic images are removed by this study's own solution of Komsa and Pasquarello's model for layered dielectrics. The single points are only of the charges that HSE06 holds. So small a cell can't show a shallow level. A layer's band edges are calculated apart, in the same functional on a k-mesh, and lined up by the potential at its inner atoms. They are the bulk material's, and lack a thin layer's confinement, though a monolayer's are those of the lone sheet. A crystal's have r²SCAN's shift from spin–orbit coupling, which nothing else has, and a glass's lie in the tails of its bands. No energy has vibrations or temperature.", "known_errors": "Against 10 measured activation energies of H₂'s reaction with dangling bonds and of the H's loss, with zero-point terms, HSE06 was 0.35 eV off on average (16% of their size). That missed our marks, but beat predicting no change between like cases. The others' mean misses were: HISS 0.36 eV (17%), r²SCAN 0.39 eV (18%). At the Si and Ge of a channel, its barriers counted from H₂ in the gas were on average 0.33 eV too low (21%), and its energies to free an H atom 0.48 eV too high (18%). Some of the measured barriers count from H₂ dissolved in the oxide, which could move that first error by 0.1 eV (6%) either way. Those are all in Si, SiGe, SiC or SiO₂, and no other material's, passivant's or step's energy was checked. r²SCAN's anharmonic X–H stretches were on average 2.6% from 12 measured ones, some of them on free surfaces. That failed our check, as it did no better between like cases than predicting no change. Against 10 measured levels of dangling bonds at Si and SiC under SiO₂, HSE06 was 0.58 eV off on average (28% of the gap). That failed our check, as it did no better between like cases than predicting no change. On Si its +1/0 levels were on average 0.31 eV too low (28%), and its 0/−1 levels 0.13 eV too high (12%). On SiC those of a C adatom over a second-layer C, which may not be the measured centre, were 2.01 eV too high (62%). Against 46 measured levels of main-group defects in bulk crystals, placed in the middle of such stacks' channels, HSE06 gave a value for 43, and was 0.13 eV off on average (7% of the gap). That missed our marks, but beat predicting no change between like cases. Against 24 measured levels of transition metals placed likewise, HSE06 was 0.18 eV off on average (13% of the gap). That passed our check. Against 9 measured levels in insulators, which are less surely assigned, HSE06 gave a value for 7, and was 0.54 eV off on average (8% of the insulator's calculated gap), mostly too low. That missed our marks, but beat predicting no change between like cases. Against 36 measured valence offsets at insulators, HSE06 was 0.73 eV off on average (36% of their size), mostly too low. That missed our marks, but beat predicting no change between like cases. HSE06's isotropic hyperfine couplings were a median of 22% from 9 measured ones. That missed our marks, but beat predicting no change between like cases. A 4×4 k-mesh moved r²SCAN's formation energies of seven defects by up to 0.03 eV (about 1%) in a stack on Si that is 12 Å wide, and a Si vacancy's by 0.18 eV (about 5%) in one of 11 Å. The search for forms had one round unless the method says two, and it can miss a lower one, above all in a glass. After one round, a harder search put some charge over 0.1 eV lower in r²SCAN in 18 of 70 random defects, by 0.55 eV on average (19% of those formation energies) and up to 1.3. After two, a third round did so in 8 of 50 others, by 0.47 eV on average (23% of those formation energies) and up to 1.0. A state with fewer than two unpaired electrons had our DFT code's light search for lower electronic states, and its standard one lowered none of 180 such states. In 139 defects, VASP's r²SCAN levels on the same structures differed by 0.02 eV on average (0.8% of the first layer's HSE06 gap). In 73 cases drawn at random, a wider search from another seed found a passivated form over 0.1 eV lower in r²SCAN for 21, by up to 3.44 eV (74% of its binding energy). In 69 cases, VASP's r²SCAN binding energy on the same structures differed by 0.03 eV on average (0.5%).", "notes": ["The passivated site is the clean stack's own, which was built round this H.", "In each charge the search preferred forms in which the passivant stays as a cap on that atom. One with other bonds can be lower.", "The lone interstitial: In HSE06's charge +1 it brings the new bond O201–H236. In HSE06's charge −1 it brings the new bond Si166–H236.", "Where a charge has rebonded, that goes into its binding and reaction energies too.", "Bare: In HSE06's charge +1 and 0 every held start rebonded, so that the defect left the site at which it was made, or spread into the glass. A level to a charge that stayed includes that rearrangement, which needn't be undone when the carrier returns.", "Bare: At a level outside the gap of Si₀.₇₅Ge₀.₂₅, one of the two charges would in time give its carrier to those bands. It stays at the defect here, since this thin cell's gap is wider or its own atoms hold it.", "With the passivant: Other charges were tried only in r²SCAN, which gave none that HSE06 took up. This cell can't show a shallow level.", "With the passivant: The defect may have further levels in its own layer's wider gap, since a charge whose orbital lies in the bands of Si₀.₇₅Ge₀.₂₅ can't be kept on it here."], "conventions": "Edges, levels and orbitals count from each functional's own valence edge of Si₀.₇₅Ge₀.₂₅, where that layer comes nearest to the bare defect, though a lone interstitial inside that layer counts from the edge at its own place. A built-in field makes that edge vary with depth, which moves any energy that changes the charge. A binding energy is what it takes to remove the passivant, and a reaction energy is negative where passivation gives energy off. An energy at an edge or at mid-gap has the Fermi level there in Si₀.₇₅Ge₀.₂₅, and each defect in its lowest held charge. Atoms keep their numbers in the clean stack, added ones follow those, and z runs across the layers. Each near atom is at its periodic image nearest the defect, so a bond may cross the cell's edge. An IAO charge is an atom's charge in our DFT code's intrinsic atomic orbitals.", "band_edges_eV": {"HSE06": {"Si₀.₇₅Ge₀.₂₅": {"valence": 0.0, "conduction": 0.9}, "amorphous SiO₂": {"valence": -3.9, "conduction": 3.57}}, "HISS": {"Si₀.₇₅Ge₀.₂₅": {"valence": 0.0, "conduction": 1.16}, "amorphous SiO₂": {"valence": -4.42, "conduction": 4.12}}, "TASK": {"Si₀.₇₅Ge₀.₂₅": {"valence": 0.0, "conduction": 0.82}, "amorphous SiO₂": {"valence": -3.68, "conduction": 4.81}}, "r²SCAN": {"Si₀.₇₅Ge₀.₂₅": {"valence": 0.0, "conduction": 0.55}, "amorphous SiO₂": {"valence": -3.3, "conduction": 3.06}}, "G₀W₀ from HSE06, in the bulk crystal, on HSE06's scale, with no like correction to the defect's levels": {"known_error": "G₀W₀'s edges aren't shown to be better than the hybrids'. It has no vertex terms or vibrations, its gap of Si is 1.41 eV, or 26% over the 1.12 measured at room temperature, and a start from r²SCAN made seven crystals' gaps 6 to 15% narrower.", "Si₀.₇₅Ge₀.₂₅": {"valence": -0.55, "conduction": 0.61}}}, "binding_energy_eV": {"against a free H atom": {"with both in charge 0": {"HSE06": 3.44, "HISS": 3.51, "r²SCAN": 3.37}, "at the valence edge": {"HSE06": 3.08, "HISS": 3.1, "r²SCAN": 3.24}, "at mid-gap": {"HSE06": 3.44, "HISS": 3.51, "r²SCAN": 3.37}, "at the conduction edge": {"HSE06": 3.44, "HISS": 3.51, "r²SCAN": 3.37}}, "against interstitial H, as found at one place 5.3 Å into the amorphous SiO₂": {"at the valence edge, where HSE06 gives that the charge +1": {"HSE06": 1.67, "r²SCAN": 2.07}, "at mid-gap, where HSE06 gives that the charge +1": {"HSE06": 2.47, "r²SCAN": 2.48}, "at the conduction edge, where HSE06 gives that the charge −1": {"HSE06": 2.34, "r²SCAN": 2.21}}}, "reaction_energy_at_mid-gap_eV": {"exchanging atoms with H₂ molecules": {"HSE06": -1.17, "HISS": -1.25, "r²SCAN": -1.04}}, "effect on the gap of Si₀.₇₅Ge₀.₂₅": {"bare, it has a deep level in the gap, with a charge that has rebonded; with the passivant, it is neutral across the gap": ["HSE06", "HISS", "r²SCAN"]}, "lowest_held_charges_as_the_Fermi_level_rises_through_that_gap": {"bare": {"HSE06": ["+1", "0"], "HISS": ["+1", "0"], "TASK": ["+1", "0"], "r²SCAN": ["+1", "0"]}, "passivated": {"HSE06": ["0"], "HISS": ["0"], "r²SCAN": ["0"]}}, "charge_transition_levels_eV": {"bare": {"+1/0": {"HSE06": 0.35, "HISS": 0.42, "TASK": 0.18, "r²SCAN": 0.13}, "0/−1": {"HSE06": 1.11, "HISS": 1.38, "TASK": 0.86, "r²SCAN": 0.86}}, "passivated": "No deep level was found."}, "agreement_of_the_functionals": {"spread_of_the_binding_energy_at_mid-gap": "0.14 eV, or 4% of HSE06's binding energy", "all_give_the_reaction_with_the_elements_one_sign": true, "all_give_one_effect_on_the_gap": true}, "bare_at_mid-gap_in_HSE06": [{"charge": "0", "net_spin_moment_mu_B": 1, "atoms": [{"atom": "N130", "bonds_angstrom": {"Si3": 1.723, "Si160": 1.729, "Si1": 1.754}, "bond_angles_degrees": [117.3, 119.1, 119.7], "iao_charge": -1.07, "iao_charge_in_the_clean_stack": -1.04}, {"atom": "Si3", "bonds_angstrom": {"N130": 1.723, "Si4": 2.29, "Si14": 2.315}, "bond_angles_degrees": [112.1, 112.6, 123.1], "iao_charge": 0.36, "iao_charge_in_the_clean_stack": 0.4}, {"atom": "Si1", "bonds_angstrom": {"O199": 1.619, "N130": 1.754, "Si7": 2.3, "Si23": 2.386}, "bond_angles_degrees": [92.4, 101.0, 109.2, 110.3, 117.7, 126.0], "iao_charge": 0.92, "iao_charge_in_the_clean_stack": 0.51}], "new_bonds_angstrom": {"Si1–N130": 1.75}, "broken_bonds_angstrom": {"Si1–Si3": 3.0}, "largest_move_of_a_host_atom_angstrom": {"within 5 Å": 1.25, "beyond": 0.32}, "hirshfeld_spins": {"Si3": 0.5}, "hyperfine_couplings_MHz": [{"atom": "Si3", "isotope": "Si-29", "isotropic": -308.1, "principal_values": [-438.5, -244.4, -241.4]}, {"atom": "Si13", "isotope": "Si-29", "isotropic": -58.3, "principal_values": [-71.5, -52.1, -51.4]}, {"atom": "Si14", "isotope": "Si-29", "isotropic": -28.1, "principal_values": [-31.8, -27.8, -24.7]}, {"atom": "Ge29", "isotope": "Ge-73", "isotropic": -20.2, "principal_values": [-24.6, -18.3, -17.7]}], "localised_orbitals": [{"eV": -0.03, "spin": "up", "filling": 1.0, "share_on_the_near_atoms": 0.58, "largest_shares": {"Si3": 0.34, "Si14": 0.06}}], "included_correction_for_periodic_images_eV": 0.0}], "passivated_in_HSE06": [{"charge": "0", "net_spin_moment_mu_B": 0, "atoms": [{"atom": "N130", "bonds_angstrom": {"H131": 1.015, "Si160": 1.686, "Si3": 1.711}, "bond_angles_degrees": [110.3, 117.5, 132.0], "iao_charge": -1.04, "iao_charge_in_the_clean_stack": -1.04}, {"atom": "H131", "bonds_angstrom": {"N130": 1.015}, "iao_charge": 0.33, "iao_charge_in_the_clean_stack": 0.33}], "distances_across_the_defect_angstrom": {"N130–H131": 1.01}, "largest_move_of_a_host_atom_angstrom": {"within 5 Å": 0.01, "beyond": 0.0}, "included_correction_for_periodic_images_eV": 0.0, "near_atoms_angstrom": {"N130": [-0.04, 0.38, 0.34], "H131": [0.04, -0.38, -0.34], "Si160": [0.78, 1.74, -0.21], "Si3": [-1.02, 0.11, 1.71], "O232": [0.33, -1.86, -1.51], "O180": [0.99, 1.36, -1.77], "O224": [2.22, 1.98, 0.45], "O194": [2.34, -2.03, 0.14], "N129": [0.0, 3.29, -0.13], "Si146": [1.36, -2.9, -0.8], "Si4": [-2.12, -1.98, 1.64], "O221": [-2.01, -1.23, -2.56], "Si1": [-2.3, 2.07, 1.74], "Si149": [-0.73, -2.18, -2.71], "Si14": [0.42, -0.04, 3.57], "Si156": [2.2, 0.96, -2.74], "O199": [-3.16, 2.15, 0.35], "O187": [0.48, -3.84, 0.2], "O195": [2.06, -0.51, -3.35]}}], "hydrogen's_vibrations_in_r²SCAN": {"charge": "0", "stretches_with_only_that_bond's_atoms_moving_per_cm": [{"bond": "N130–H131", "length_angstrom": 1.016, "with_H": {"harmonic": 3441, "anharmonic_fundamental": 3253}, "with_D": {"harmonic": 2514, "anharmonic_fundamental": 2414}}], "harmonic_modes_of_its_H_with_all_other_atoms_held_per_cm": [504, 1179, 3329], "their_zero_point_energy_eV": {"H": 0.311, "D": 0.22}}, "charges_tried_and_not_held_with_the_passivant": {"r²SCAN": {"+2": "a hole lay in the stack's own filled states, wholly or in part", "+1": "a hole lay in the stack's own filled states, wholly or in part"}}, "run_times": ["r²SCAN relaxation in our DFT code, 42 runs (234 to 236 atoms): 61 to 1,171 s each on 16 vCPUs (AMD EPYC, AMD EPYC 9755, AMD EPYC 9R45, Intel Xeon, Intel Xeon 6975P-C, Intel Xeon Platinum 8375C).", "search of the defect's forms with the learned potential PET-MAD, 4 runs (234 to 236 atoms): 266 to 478 s each on 16 vCPUs (AMD EPYC, Intel Xeon).", "r²SCAN single point with a search for lower states in our DFT code, 8 runs (234 to 236 atoms): 116 to 326 s each on 16 vCPUs (AMD EPYC, Intel Xeon).", "r²SCAN rough single points on the proposed forms in our DFT code, 12 runs (234 to 236 atoms): 28 to 336 s each on 16 vCPUs (AMD EPYC, Intel Xeon, Intel Xeon 6975P-C).", "HSE06 relaxation in our DFT code, 8 runs (234 to 236 atoms): 268 to 1,023 s each on 16 vCPUs (AMD EPYC, Intel Xeon).", "HSE06 single point with a search for lower states in our DFT code, 4 runs (234 to 235 atoms): 30 to 37 s each on one H200.", "HISS single point with a search for lower states in our DFT code, 4 runs (234 to 235 atoms): 46 to 57 s each on one H200.", "TASK single point with a search for lower states in our DFT code, 4 runs (234 to 235 atoms): 108 to 221 s each on 16 vCPUs (AMD EPYC, Intel Xeon).", "relaxations with a learned potential, and not DFT, 7 runs (235 to 236 atoms): 8 to 15 s each on one shared H100.", "HSE06 single point with a search for lower states in our DFT code, 4 runs (235 to 236 atoms): 566 to 1,143 s each on 32 vCPUs (AMD EPYC, Intel Xeon).", "HISS single point with a search for lower states in our DFT code (235 atoms): 810 s on 32 vCPUs (Intel Xeon).", "r²SCAN displacements of hydrogen in our DFT code (235 atoms): 847 s on 16 vCPUs (Intel Xeon 6975P-C)."]}